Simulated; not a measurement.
{"formula": "La4Mn3Sb8", "space_group": "I-42m", "property": "plasma frequency and Fermi velocity", "method": {"name": "r²SCAN+rVV10", "program": "The DFT code and BoltzTraP2 26.3.1", "known_error": "In our tests on 28 metals, its plasma frequencies missed the measured ones by 13% in the median and were mostly too high, most of all in the magnets Fe and FeSn, at 1.7 and 2.6 times the measured."}, "notes": ["BoltzTraP2 interpolated the bands from 2360 irreducible k-points. The sums over the Fermi surface are at 300 K, without spin–orbit coupling. The plasma frequency is Drude's, unscreened. All electrons are taken to have one mean free path λ, which isn't calculated. Correlations that make electrons heavier are left out.", "These are the figures of the magnetic order that is given, and can change much with that order.", "The remaining notes are on the crystal's structure and ground state.", "r²SCAN+rVV10 can give a metal moments that are too large, or that the real one lacks, and can choose the wrong order."], "caution": "The crystal's structure or ground state is in some doubt; see the notes after the results.", "values": {"plasma_frequency_eV": 3.26, "rms_fermi_velocity_1e5_m_per_s": 5.94, "resistivity_times_mean_free_path_1e-16_ohm_m2": 32.3, "lowest_plasma_frequency_eV": 0.92, "highest_plasma_frequency_eV": 3.94, "resistivity_times_mean_free_path_along_best_axis_1e-16_ohm_m2": 22.9, "resistivity_times_mean_free_path_along_worst_axis_1e-16_ohm_m2": 185, "spin_polarisation_of_current_percent": 17}, "structure": {"cell": {"a": 6.215, "c": 21.615}, "sites": [["La", "8i", 0.2491, 0.2491, 0.1338], ["Mn", "2a", 0, 0, 0], ["Mn", "4c", 0, 0.5, 0], ["Sb", "4d", 0, 0.5, 0.25], ["Sb", "4e", 0, 0, 0.2502], ["Sb", "8i", 0.2495, 0.2495, 0.4243]], "relaxed_in": "r²SCAN+rVV10", "starting_structure": "a calculated one from the Alexandria database"}, "ground_state": {"method": "r²SCAN+rVV10", "program": "dft", "energy_above_hull_meV_per_atom": 0, "magnetic_order": "ferrimagnetic", "kind_of_order_is_decided_in_this_method": false}, "notes_on_the_results": {"notes": ["The plasma frequency is 3.94 eV in the ab plane and 0.92 along c, with a root mean square of 3.26.", "The resistivity times λ is 22.9 × 10⁻¹⁶ Ω m² in the ab plane and 185 along c, with a harmonic mean of 32.3.", "The mean plasma frequency is 2.49 eV for the majority spin and 2.10 eV for the minority spin, which add in squares. In these sums the two spins have 0.10 and 0.22 states per eV and atom, with root-mean-square velocities of 7.99 and 4.65 × 10⁵ m/s. With one relaxation time, the current's spin polarisation is 17%, in favour of the majority spin.", "The remaining notes are on the crystal's structure and ground state.", "The magnetic order is undecided, since the lowest states are too close to rank with confidence."]}, "run_times": {"this_property": ["r²SCAN+rVV10 single point with band energies, 15 runs (15 atoms, 256 k-points, spin-polarised): from 81 s (bands at 30 k-points) to 7.5 min (bands at 320 k-points) on 16 vCPUs, summing to 68 min.", "BoltzTraP2, band interpolation and Boltzmann transport, 6 runs (15 atoms, 9 bands): from 6 s (30 irreducible k-points) to 58 s (2,360 irreducible k-points) on 4 vCPUs (AMD EPYC), summing to 1.7 min.", "Together these used 18 vCPU-hours."]}}